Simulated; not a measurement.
{"step": "CH2NCH2* → CH2NCH* + H*", "face": "β-Mo₂N(001)", "about": "Part of a network of reactions for the thermal atomic layer deposition of Mo2N on itself. The slab was cut from the crystal at rev-vdW-DF2's lattice (a = 4.244, c = 7.987 Å), and is 10.3 Å thick, with its lowest 67% of atoms held and Mo and N outermost. In rev-vdW-DF2 it had the lowest surface energy of 12 endings with the film's own formula, of 8 low-index faces that aren't polar, each in its smallest cell. In rev-vdW-DF2's tests of this slab with Cl, CO and an adatom, a finer k-mesh than the energies' moved an energy of adsorption by up to 0.03 eV (1.3%), a wider cell (where the site was the same) by 0.01 eV (0.4%), and more held layers by 0.01 eV (0.6%), where the percentages are of those energies' mean size. In rev-vdW-DF2 3.5% of the bulk crystal's phonon modes are imaginary, down to 125i cm⁻¹, so it may distort, though this slab didn't. By that functional's static energies this ending would take up more N wherever the film is stable, so a lone fragment here binds to a face that would probably be partly covered. Vibrations are taken on a rigid slab, so by the reduced mass the stretch of a bond to one of its N, other than H's, can be a quarter or more too low. The film is taken to be this form of the crystal, though it may grow in another, or be amorphous.", "method": "Plane-wave PAW DFT in our DFT code. rev-vdW-DF2 made the structures and vibrations, from starts that learned potentials proposed, and r²SCAN+rVV10, optB88-vdW and RPBE are single points on those structures. optB88-vdW is close kin to rev-vdW-DF2, so their agreement shows little, and RPBE has no dispersion, so it binds large fragments too weakly. A star marks what is adsorbed. Each fragment is alone in its cell on a clean face, where a film that grows is crowded and rough. Energies are electronic, with no zero-point energy unless they say so. The slab is Mo72N36, with its lowest 72 atoms held, in a cell of 1.08 nm² by 25 Å, with a dipole correction. Its k-mesh is 2×2 shifted for structures and 3×3 shifted for energies, which are extrapolated from a Gaussian smearing of 0.2 eV. Each energy had a search for lower electronic states. rev-vdW-DF2's also tested for a magnet, and the other methods have spin only where it found one. Wavenumbers are with the slab held still, so by the reduced mass the stretch of a bond to one of its atoms is too low, by up to about half where that atom is much the lighter. Reactants and products are each at their lowest found, and apart, from runs that aren't among those timed here. Atoms count as bonded within 1.22 times the sum of their covalent radii plus 0.1 Å, and hollows of different stacking aren't told apart.", "search": "The learned potential PET-MAD began 18 scans and 40 guesses with the bonds half made, and refined the lowest, which it also tried at 24 other places. Another learned potential climbed from 32 copies of the lowest tops. DFT tried 2 of the lowest paths, and a lower one may exist. Moves between sites and conformers are taken to be faster than the step. One calculator jumped between all these structures, which is the likely cause of any warning on its trajectory's energy.", "known_errors": ["Against 15 barriers of small molecules on Ru, Rh, Ir and NiAl, derived from measurements (three are those of functionals that match molecular beams, one of them RPBE), the mean absolute error was 0.41 eV (46% of the mean size) in rev-vdW-DF2, 0.50 (55%) in r²SCAN+rVV10, 0.35 (39%) in optB88-vdW and 0.16 (18%) in RPBE. On average rev-vdW-DF2 put the 7 from the gas 0.56 eV (77%) too low, the 5 splittings on the surface 0.29 eV (31%) too low and the 3 recombinations 0.28 eV (22%) too high. In rev-vdW-DF2, 29 differences between them of over 0.2 eV (0.87 on average) were 58% off, and 86% had the right sign. So rev-vdW-DF2 missed our pass mark (0.2 eV and 25%, with differences under 50% off and 85% right in sign). RPBE met it. Trends between faces are barely tested. No measured case had a halogen, a precursor or a large ligand, or was on Mo or a silicide.", "A random 162 steps were searched again on PET-MAD alone, about three times as hard and from another seed. In rev-vdW-DF2 its top was over 0.1 eV lower (about 14% of a typical barrier) in 24, and that much higher in 11. Only 10 of the lower ones were converged saddles that lead to the products, and those were at most 0.5 eV lower.", "As a test of the program alone, VASP made r²SCAN+rVV10 single points on the same structures for 1099 steps of smaller fragments without spin. Its barriers differed from our DFT code's by a mean 0.004 eV (0.6% of their mean size), and by at most 0.03."], "outcome": "The top is a saddle that was converged on DFT's forces, with a negative curvature along its mode. DFT relaxations from its two sides gave the structures before and after it. Those could stop at 0.05 eV/Å, so either may be a shelf and no true minimum.", "top_above_the_reactants_eV": {"rev-vdW-DF2": 0.45, "r²SCAN+rVV10": 0.47, "optB88-vdW": 0.47, "RPBE": 0.47, "range": "0.02 eV, 4% of their mean size (0.02 eV without RPBE)"}, "reaction_energy_eV": {"rev-vdW-DF2": -0.16, "r²SCAN+rVV10": -0.12, "optB88-vdW": -0.1, "RPBE": -0.1, "range": "0.06 eV, 50% of their mean size (0.06 eV without RPBE)", "signs": "agree"}, "rates": {"about": "By transition-state theory, at kT/h over the highest in free energy of the top and the two sides, with no tunnelling, diffusion or count of equivalent paths. Where two fragments meet, a constant is per site, and is to be multiplied by both coverages. The adsorbate's atoms vibrate harmonically on a rigid slab, with imaginary modes and those under 50 cm⁻¹ raised to that, which understates the entropy of what is loosely bound.", "°C": [200, 300, 400], "forward": {"rev-vdW-DF2_zero_point_change_to_the_top_eV": -0.12, "rev-vdW-DF2_prefactor_over_the_top_at_300_°C_per_s": "8.0e+12", "log10_rate_constant_per_s": {"rev-vdW-DF2": [9.3, 10.0, 10.5], "r²SCAN+rVV10": [9.1, 9.8, 10.3], "optB88-vdW": [9.0, 9.8, 10.3], "RPBE": [9.1, 9.8, 10.3], "range": [0.3, 0.2, 0.2], "range_without_RPBE": [0.3, 0.2, 0.2]}}, "backward": {"rev-vdW-DF2_zero_point_change_to_the_top_eV": 0.05, "rev-vdW-DF2_prefactor_over_the_top_at_300_°C_per_s": "6.1e+12", "log10_rate_constant_per_s": {"rev-vdW-DF2": [5.8, 7.0, 7.9], "r²SCAN+rVV10": [5.9, 7.1, 8.0], "optB88-vdW": [6.1, 7.3, 8.1], "RPBE": [6.2, 7.4, 8.2], "range": [0.4, 0.4, 0.3], "range_without_RPBE": [0.3, 0.3, 0.2]}}}, "in_rev-vdW-DF2": {"apart": {"CH2NCH2*": "C to 1 Mo; N to 2 Mo; C to 2 Mo; H to 1 Mo", "CH2NCH*": "C to 2 Mo; N to 2 Mo; C to 1 Mo", "H*": "H to 4 Mo"}, "along_the_path": {"before": {"eV_against_the_top_on_the_structures_mesh": -0.45, "parting_C5–H6_Å": 1.15, "bonded": "C to 1 Mo; N to 2 Mo; C to 2 Mo; H to 1 Mo"}, "top": {"eV_against_the_top_on_the_structures_mesh": 0.0, "parting_C5–H6_Å": 1.7, "bonded": "C to 1 Mo; N to 2 Mo; C to 2 Mo; H to 1 Mo"}, "after": {"eV_against_the_top_on_the_structures_mesh": -0.57, "parting_C5–H6_Å": 3.85, "bonded": "C to 1 Mo; N to 2 Mo; C to 2 Mo; H to 4 Mo"}}, "at_the_top": {"bonds_to_the_slab_Å": {"C1–Mo(s)": [2.22], "N4–Mo(s)": [2.12, 2.27], "C5–Mo(s)": [2.19, 2.26], "H6–Mo(s)": [1.74]}, "own_bonds_Å": {"C1–H2": 1.1, "C1–H3": 1.09, "C1–N4": 1.41, "N4–C5": 1.42, "C5–H7": 1.11}, "bader_charge_e": -1.14, "bader_charges_e": {"C1": 0.15, "H2": 0.03, "H3": 0.03, "N4": -1.14, "C5": -0.06, "H6": -0.18, "H7": 0.03}, "work_function_eV": {"clean": 4.15, "with_it": 4.04}, "d_band_centre_of_the_bonded_atoms_when_clean_eV": -0.3, "largest_move_of_a_slab_atom_Å": 0.15, "wavenumbers_cm-1": "732i 227 252 322 387 402 477 548 665 680 850 874 976 1124 1186 1207 1415 1728 2875 2990 3090", "structure_Å": "C1 0.00 0.00 1.94; H2 -0.61 0.66 2.57; H3 0.96 -0.29 2.36; N4 -0.72 -1.03 1.29; C5 -2.13 -0.92 1.24; H6 -2.98 -2.38 1.47; H7 -2.56 -0.64 2.22; Mo(s) 0.01 0.50 -0.22; Mo(s) -0.08 -2.37 -0.23; Mo(s) -2.97 -2.38 -0.27; Mo(s) -2.91 0.49 -0.24"}}, "doubts": ["Some of these results are doubtful; see the notes after them."], "notes_on_the_results": {"doubts": ["CH2NCH2* had the program's warning on its electronic state: density in vacuum.", "CH2NCH* had the program's warning on its electronic state: density in vacuum.", "The top had the program's warning on its electronic state: density in vacuum."]}, "run_times": ["a search for a fragment's poses with the learned potential PET-MAD (115 atoms): 641 s on 16 vCPUs (Intel Xeon).", "a search for a step's saddles with the learned potential PET-MAD (115 atoms): 578 s on 16 vCPUs (Intel Xeon).", "rev-vdW-DF2 search for a saddle and its ends in our DFT code, with the learned potential PET-MAD choosing the steps (115 atoms): 776 s on 16 vCPUs (AMD EPYC).", "rev-vdW-DF2 relaxation of a slab in our DFT code (108 atoms): 56 s on 16 vCPUs (AMD EPYC).", "rev-vdW-DF2 single point on a slab in our DFT code, with a search for lower electronic states, 3 runs (108 to 115 atoms): 35 to 620 s each on 16 vCPUs (AMD EPYC, Intel Xeon).", "r²SCAN+rVV10 single point on a slab in our DFT code, with a search for lower electronic states, 2 runs (108 to 115 atoms): 332 to 370 s each on 16 vCPUs (Intel Xeon).", "optB88-vdW single point on a slab in our DFT code, with a search for lower electronic states, 2 runs (108 to 115 atoms): 105 to 247 s each on 16 vCPUs (AMD EPYC, Intel Xeon).", "RPBE single point on a slab in our DFT code, with a search for lower electronic states, 2 runs (108 to 115 atoms): 86 to 180 s each on 16 vCPUs (AMD EPYC, Intel Xeon).", "searches for saddles and their ends with a learned potential, and not DFT (115 atoms): 33 s on one shared H100.", "rev-vdW-DF2 force constants of an adsorbate by finite differences in our DFT code, 2 runs (115 atoms): 616 to 1,369 s each on 16 vCPUs (Intel Xeon)."]}